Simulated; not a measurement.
{"formula": "BiB3O6", "space_group": "C2", "property": "the elastic constants, and the bulk, shear and Young's moduli, in HSE06+D3", "method": {"name": "small strains in HSE06, starting from the crystal as relaxed in HSE06+D3", "program": "dft", "run_in": "HSE06+D3", "as_run": ["The DFT code strained the relaxed crystal in HSE06+D3. Its stresses are corrected for a coarse k-mesh by runs of r²SCAN+rVV10."], "by_quantity": ["bulk modulus: HSE06+D3, Hill's mean"], "in_general": "The crystal is relaxed in HSE06, with D3 dispersion if its ground state is in HSE06+D3 or has layers, chains or molecules, and strained slightly along each independent direction, in its magnetic order. Each cell's atoms are relaxed on a coarse k-mesh, and r²SCAN's change of stress on a fine one corrects for that, except in magnetic, correlated or nearly gapless insulators. The moduli are Hill's means at 0 K. The DFT code relaxes the crystal and each strained cell's atoms, and gives the stresses. Our own scripts combine them and fit the constants."}, "notes": ["The DFT code strained the relaxed crystal in HSE06+D3. Its stresses are corrected for a coarse k-mesh by runs of r²SCAN+rVV10."], "caution": "Some of these results are doubtful; see the notes after them.", "values": {"bulk_modulus_in_HSE06+D3_in_GPa": 55, "shear_modulus_in_HSE06+D3_in_GPa": 35, "Young's_modulus_in_HSE06+D3_in_GPa": 87}, "structure": {"cell": {"a": 7.121, "b": 4.936, "c": 6.489, "beta": 105}, "sites": [["Bi", "2a", 0, 0, 0], ["B", "2b", 0, 0.7027, 0.5], ["B", "4c", 0.2482, 0.5498, 0.3051], ["O", "4c", 0.0918, 0.882, 0.6829], ["O", "4c", 0.1457, 0.5321, 0.4505], ["O", "4c", 0.2068, 0.6983, 0.1222]], "relaxed_in": "HSE06+D3", "starting_structure": "a measured one from the Crystallography Open Database"}, "notes_on_the_results": {"notes": ["Elastic constants in GPa (atoms relaxed under strains of about 1%, x along a and y in the plane of a and b): C₁₁ = 235, C₁₂ = 69.6, C₁₃ = 72.8, C₂₂ = 47.7, C₂₃ = 10.5, C₃₃ = 140, C₄₄ = 18.1, C₅₅ = 87.8, C₆₆ = 77.9, C₁₅ = −66.9, C₂₅ = 12.0, C₃₅ = −62.2, C₄₆ = −5.7.", "A polycrystal, by Hill's mean: bulk modulus 55.0 GPa, shear modulus 35.2 GPa, Young's modulus 87.0 GPa, Poisson's ratio 0.24. The crystal is so anisotropic that the mean is only a rough guide, since Reuss's and Voigt's bounds put the bulk modulus between 29.0 and 81.0 GPa and the shear modulus between 15.6 and 54.8 GPa.", "Held at the hybrid's lattice and not its own, and with its atoms relaxed, r²SCAN+rVV10 gives a bulk modulus of 52.6 GPa and a shear modulus of 33.5 GPa."]}, "run_times": {"this_calculation": ["r²SCAN+rVV10 relaxation in a fixed cell for the elastic constants, 9 runs (10 atoms, 180 k-points): from 20 s (8 steps) to 78 s (7 steps) on 16 vCPUs, summing to 5.8 min.", "HSE06+D3 relaxation in a fixed cell for the elastic constants, 8 runs (10 atoms, 30 k-points): from 48 s to 3.4 min (both of those: 4 steps) on 16 vCPUs, summing to 12 min.", "r²SCAN+rVV10 single point for the elastic constants, 16 runs (10 atoms): from 4 s (30 k-points) to 26 s (180 k-points) on 4 vCPUs, summing to 2.5 min.", "Together these used 5.0 vCPU-hours."]}}